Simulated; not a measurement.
{"material": "amorphous SiO₂/largely crystalline HfO₂ with an oxide layer of 75% Nb and 25% Zr", "family": "dipole layers between amorphous silica and largely crystalline hafnia", "design": {"dopant": "Nb", "codopant": "Zr", "share": 25}, "added_cations_1e14_per_cm2": {"Nb": 5.44, "Zr": 1.81}, "method": "Learned potentials made this structure. NEP89 quenched the two films, and PET-MAD relaxed them, and then, with every mass set to 25 u, melted the middle of the stack at 5000 K, held it at 3200 K for 4.5 ps, cooled it to 1400 K in 9 ps and then to 100 K, and relaxed it. r²SCAN at 500 eV (PAW, Γ point, dipole correction) then relaxed it for up to 12 steps, towards 0.12 eV/Å. Atoms tagged 0 stayed where the potentials put them, and those tagged 2 moved as one body. The undoped stacks' and crystalline oxides' values were calculated beforehand in the DFT code, with the same PAW files. A threshold shift is the vacuum step of a blank, which is the same stack with a layer of HfO₂, less this stack's.", "check_against_measurements": "This method missed its check: for six elements, differences between mean shifts were 0.32 V off, where 0.25 was allowed and predicting no change gives 0.44. That supports a large change's direction, and not its size. The other quantities are unchecked. No measured shift was compared for Nb. No measured shift was compared for Zr.", "limits": "There is no silicon channel, gate metal or fixed charge, and the layer was put at the interface by hand. The potentials have no explicit long-range electrostatics. PET-MAD's energies favour large dipoles more than r²SCAN's do, so it probably exaggerates differences between layers. The slab's free faces can set its gap. The melt's height is fixed by an assumed volume for each oxide, which the added thickness mostly repeats.", "note": "This is one small glass. Its step scatters from glass to glass by 0.6 to 1.2 V, depending on the layer, so only the mean of many is a prediction. A state's shares are as the DFT code divides it among the atoms, and another division would give other shares.", "zero_of_the_shifts": "The blank only adds HfO₂ to HfO₂, which should shift nothing, yet its vacuum step lies 0.26 ± 0.05 V from that of the stack with no layer, for an unknown cause. So the zero of these shifts is unsure by about that much, and those from the blank were mostly more negative than the measured ones. This layer's mean shift is negative from the blank and positive from the stack with no layer, so the calculation doesn't show which way it moves a threshold.", "threshold_shift_of_all_cells_V": {"mean": -0.156, "standard_error": 0.06, "cells": 126, "mean_from_the_stack_with_no_layer": 0.112}, "r2SCAN": {"vacuum_step_hafnia_less_silica_eV": -1.13, "slab_gap_eV": 3.312, "highest_filled_state_shares": {"O": 0.95, "Si": 0.0, "Hf": 0.05, "Nb": 0.0, "Zr": 0.0}, "lowest_empty_state_shares": {"O": 0.31, "Si": 0.0, "Hf": 0.04, "Nb": 0.62, "Zr": 0.03}, "threshold_shift_V": -0.55, "largest_force_left_eV_per_angstrom": 0.119, "dopants": {"Nb": {"effective_coordination_number": 5.02, "oxygen_bond_angstrom": 1.94, "share_of_its_oxygens_on_Si": 0.11, "share_of_its_oxygens_on_Hf": 0.68}, "Zr": {"effective_coordination_number": 4.49, "oxygen_bond_angstrom": 2.01, "share_of_its_oxygens_on_Si": 0.33, "share_of_its_oxygens_on_Hf": 0.44}}, "Si_O_Si_bridges": 44, "oxygens_on_one_Si": 8, "O_O_bonds": 0}, "structure_from_the_learned_potentials": {"cell_angstrom": [10.5, 10.5, 30.0], "elements": "O O Si O O Si O Si Si O O O Si O O O O O O O O O O Si O O O O O Si Si O Si Si O O O O Si O O O O Si Si O Si Si Si O O Si Si O Si O O O Si O O O Si O Si O O Si O O O Si O O Hf O O O Hf O Hf O O O O O O Hf O O Hf O O O O O Hf O Hf O Hf O Hf O Hf Hf O Hf Hf Hf O Hf O O Hf O O Hf O Hf O Hf O O O O O O O O Hf Hf O Hf O O O O Hf O Hf O O O O O O O O Nb O O O O Zr Nb Nb O O Nb O O O Nb O O Nb Zr O O O", "tags": "101110010000011110111100011001100101111000100010100000101101001000011010121221211211122112111121122211222212222121212122112212211112111222211212111111111111111111111111111", "positions_angstrom": [[6.737, 6.809, 11.476], [4.267, 9.809, 8.909], [2.011, 2.664, 10.585], [10.241, 3.126, 13.668], [0.531, 2.407, 11.188], [1.011, 0.326, 6.862], [6.202, 9.382, 6.989], [6.624, 10.472, 11.805], [4.406, 6.244, 7.33], [1.91, 1.123, 5.76], [3.037, 5.492, 7.721], [6.726, 3.792, 5.301], [10.164, 8.204, 6.749], [1.06, 6.658, 10.266], [5.51, 4.448, 16.268], [7.274, 0.465, 13.196], [8.471, 2.991, 11.727], [7.624, 4.59, 7.719], [2.634, 9.436, 10.771], [5.055, 10.06, 11.914], [2.993, 3.117, 11.81], [2.695, 1.351, 9.981], [8.337, 10.475, 7.979], [10.288, 6.881, 9.29], [7.386, 8.302, 9.028], [1.928, 3.859, 9.479], [7.58, 9.245, 11.364], [5.408, 3.419, 7.583], [9.9, 5.67, 8.284], [3.771, 9.055, 11.882], [5.341, 6.525, 12.306], [10.489, 1.35, 7.567], [3.357, 1.663, 6.287], [0.851, 6.092, 11.776], [8.288, 2.269, 6.647], [10.309, 4.87, 11.717], [2.27, 5.614, 12.369], [1.851, 6.764, 15.568], [7.657, 7.838, 10.57], [9.252, 4.658, 5.797], [2.946, 2.609, 7.568], [0.332, 9.541, 6.136], [4.306, 7.57, 11.618], [2.288, 4.052, 7.896], [7.985, 3.82, 6.329], [8.599, 2.178, 9.283], [7.576, 2.537, 10.47], [4.647, 9.438, 7.368], [2.821, 10.347, 9.434], [0.233, 6.815, 6.114], [1.908, 10.267, 8.086], [6.268, 4.406, 8.572], [8.918, 1.454, 7.886], [4.84, 5.424, 5.965], [3.405, 4.492, 12.526], [10.433, 8.205, 8.363], [3.06, 9.042, 13.335], [6.576, 3.74, 9.996], [7.622, 9.087, 7.642], [9.102, 7.122, 10.407], [4.16, 0.255, 6.515], [5.475, 5.844, 8.539], [10.02, 3.316, 12.1], [4.175, 7.852, 7.121], [10.364, 5.351, 6.752], [8.543, 8.26, 6.59], [1.026, 4.237, 6.895], [2.402, 10.025, 14.414], [3.482, 4.152, 14.153], [4.233, 2.712, 5.371], [6.684, 1.233, 10.788], [5.255, 3.833, 5.986], [6.838, 9.858, 15.753], [6.682, 0.761, 24.639], [4.238, 2.679, 20.366], [6.685, 4.26, 24.649], [1.43, 0.759, 24.639], [7.098, 0.116, 19.551], [2.726, 9.501, 24.27], [2.708, 3.964, 19.809], [6.943, 5.928, 20.562], [9.452, 2.509, 22.88], [6.42, 1.458, 16.924], [0.743, 0.316, 17.429], [4.127, 7.094, 16.996], [9.123, 7.761, 24.691], [6.73, 6.007, 22.687], [4.249, 5.716, 15.58], [5.887, 5.829, 18.914], [6.726, 9.511, 22.682], [2.042, 6.905, 17.676], [0.15, 4.411, 21.045], [9.716, 9.413, 19.756], [5.536, 7.589, 20.896], [6.731, 2.517, 22.685], [8.658, 4.24, 17.314], [6.796, 3.394, 17.319], [1.478, 6.005, 22.687], [2.728, 2.505, 24.273], [6.682, 7.762, 24.64], [8.012, 9.583, 20.98], [5.795, 2.806, 19.084], [7.978, 9.507, 24.266], [4.198, 9.503, 22.88], [0.064, 0.759, 23.166], [7.979, 2.507, 24.27], [7.702, 2.899, 15.342], [7.979, 6.008, 24.272], [2.727, 6.002, 24.275], [0.064, 7.758, 23.166], [3.872, 7.755, 24.697], [7.186, 2.161, 20.555], [3.876, 4.253, 24.699], [3.166, 2.189, 16.754], [5.312, 7.755, 23.169], [4.802, 9.797, 18.206], [4.201, 6.005, 22.886], [9.53, 4.138, 19.3], [1.43, 7.754, 24.642], [0.067, 4.258, 23.17], [5.313, 4.241, 21.141], [2.95, 0.055, 17.691], [9.123, 0.755, 24.69], [9.45, 9.509, 22.874], [0.728, 3.246, 16.57], [3.871, 0.75, 24.693], [1.481, 2.515, 22.686], [5.38, 1.161, 21.104], [7.949, 4.061, 20.629], [0.457, 2.594, 19.019], [4.897, 7.526, 18.933], [5.318, 4.257, 23.173], [9.841, 5.624, 15.0], [9.82, 0.864, 18.991], [8.982, 0.944, 21.02], [4.203, 2.507, 22.886], [1.477, 9.506, 22.683], [9.126, 4.256, 24.693], [5.312, 0.755, 23.167], [0.509, 7.331, 20.834], [1.761, 5.603, 20.633], [1.434, 4.258, 24.648], [8.25, 7.65, 20.854], [9.451, 6.008, 22.883], [4.806, 5.02, 11.934], [2.991, 1.57, 19.087], [8.734, 10.353, 17.559], [5.184, 6.535, 13.942], [8.418, 2.319, 18.852], [9.959, 9.993, 16.116], [6.844, 8.235, 18.202], [2.793, 4.84, 17.182], [1.037, 9.337, 14.957], [0.705, 5.606, 18.814], [3.494, 2.143, 14.795], [9.842, 7.481, 19.384], [2.081, 3.259, 17.95], [5.312, 1.663, 14.389], [0.075, 7.804, 17.66], [6.625, 9.964, 17.69], [3.358, 10.365, 15.688], [2.204, 1.023, 13.806], [2.417, 8.788, 18.227], [7.038, 1.094, 14.965], [8.648, 6.016, 19.208], [9.248, 0.821, 15.138], [0.21, 7.209, 14.744], [9.631, 3.672, 15.499], [0.35, 7.212, 12.862], [3.087, 6.668, 19.507], [9.308, 8.36, 15.337]]}, "structure_after_r2SCAN": {"cell_angstrom": [10.5, 10.5, 30.0], "elements": "O O Si O O Si O Si Si O O O Si O O O O O O O O O O Si O O O O O Si Si O Si Si O O O O Si O O O O Si Si O Si Si Si O O Si Si O Si O O O Si O O O Si O Si O O Si O O O Si O O Hf O O O Hf O Hf O O O O O O Hf O O Hf O O O O O Hf O Hf O Hf O Hf O Hf Hf O Hf Hf Hf O Hf O O Hf O O Hf O Hf O Hf O O O O O O O O Hf Hf O Hf O O O O Hf O Hf O O O O O O O O Nb O O O O Zr Nb Nb O O Nb O O O Nb O O Nb Zr O O O", "tags": "101110010000011110111100011001100101111000100010100000101101001000011010121221211211122112111121122211222212222121212122112212211112111222211212111111111111111111111111111", "positions_angstrom": [[6.79, 6.8, 11.41], [4.267, 9.809, 8.909], [2.04, 2.677, 10.587], [10.332, 3.221, 13.62], [0.552, 2.448, 11.167], [1.011, 0.326, 6.862], [6.202, 9.382, 6.989], [6.646, 10.496, 11.782], [4.406, 6.244, 7.33], [1.91, 1.123, 5.76], [3.037, 5.492, 7.721], [6.726, 3.792, 5.301], [10.164, 8.204, 6.749], [1.101, 6.667, 10.202], [5.639, 4.614, 16.156], [7.31, 0.506, 13.154], [8.502, 3.038, 11.711], [7.624, 4.59, 7.719], [2.632, 9.448, 10.765], [5.076, 10.084, 11.871], [3.024, 3.144, 11.815], [2.715, 1.362, 9.981], [8.337, 10.475, 7.979], [10.288, 6.881, 9.29], [7.386, 8.302, 9.028], [1.965, 3.872, 9.484], [7.597, 9.263, 11.351], [5.408, 3.419, 7.583], [9.9, 5.67, 8.284], [3.818, 9.05, 11.815], [5.38, 6.553, 12.195], [10.489, 1.35, 7.567], [3.357, 1.663, 6.287], [0.891, 6.147, 11.723], [8.288, 2.269, 6.647], [10.332, 4.937, 11.674], [2.305, 5.658, 12.304], [1.988, 6.897, 15.44], [7.691, 7.861, 10.557], [9.252, 4.658, 5.797], [2.946, 2.609, 7.568], [0.332, 9.541, 6.136], [4.366, 7.592, 11.464], [2.288, 4.052, 7.896], [7.985, 3.82, 6.329], [8.599, 2.178, 9.283], [7.592, 2.562, 10.471], [4.647, 9.438, 7.368], [2.824, 10.357, 9.431], [0.233, 6.815, 6.114], [1.908, 10.267, 8.086], [6.268, 4.406, 8.572], [8.918, 1.454, 7.886], [4.84, 5.424, 5.965], [3.446, 4.554, 12.469], [10.433, 8.205, 8.363], [3.166, 8.977, 13.296], [6.588, 3.756, 9.997], [7.622, 9.087, 7.642], [9.139, 7.156, 10.415], [4.16, 0.255, 6.515], [5.475, 5.844, 8.539], [10.054, 3.381, 12.062], [4.175, 7.852, 7.121], [10.364, 5.351, 6.752], [8.543, 8.26, 6.59], [1.026, 4.237, 6.895], [2.555, 10.064, 14.304], [3.554, 4.264, 14.091], [4.233, 2.712, 5.371], [6.695, 1.262, 10.777], [5.255, 3.833, 5.986], [6.989, 10.003, 15.685], [6.889, 0.978, 24.49], [4.423, 2.906, 20.226], [6.892, 4.477, 24.499], [1.638, 0.976, 24.49], [7.268, 0.34, 19.441], [2.934, 9.718, 24.121], [2.882, 4.173, 19.658], [7.145, 6.142, 20.412], [9.66, 2.726, 22.73], [6.536, 1.622, 16.824], [0.911, 0.51, 17.29], [4.284, 7.276, 16.858], [9.331, 7.978, 24.542], [6.938, 6.224, 22.538], [4.343, 5.849, 15.484], [6.082, 6.032, 18.77], [6.934, 9.728, 22.532], [2.202, 7.122, 17.522], [0.35, 4.638, 20.891], [9.907, 9.61, 19.622], [5.759, 7.813, 20.745], [6.938, 2.734, 22.536], [8.78, 4.456, 17.206], [6.939, 3.584, 17.194], [1.686, 6.222, 22.538], [2.936, 2.722, 24.124], [6.89, 7.979, 24.491], [8.198, 9.765, 20.83], [5.978, 3.022, 18.955], [8.186, 9.724, 24.116], [4.406, 9.72, 22.73], [0.272, 0.976, 23.016], [8.187, 2.724, 24.12], [7.849, 3.045, 15.259], [8.187, 6.224, 24.123], [2.935, 6.219, 24.125], [0.271, 7.974, 23.017], [4.08, 7.972, 24.548], [7.375, 2.367, 20.426], [4.084, 4.47, 24.55], [3.237, 2.324, 16.533], [5.52, 7.972, 23.02], [4.957, 9.943, 18.095], [4.409, 6.222, 22.737], [9.711, 4.344, 19.169], [1.638, 7.971, 24.493], [0.275, 4.475, 23.02], [5.508, 4.459, 20.992], [3.126, 0.24, 17.531], [9.331, 0.972, 24.541], [9.658, 9.726, 22.724], [0.858, 3.475, 16.485], [4.079, 0.966, 24.543], [1.689, 2.732, 22.537], [5.563, 1.382, 20.963], [8.145, 4.269, 20.489], [0.662, 2.792, 18.917], [5.072, 7.709, 18.79], [5.525, 4.474, 23.024], [9.951, 5.802, 14.899], [10.011, 1.062, 18.866], [9.161, 1.142, 20.889], [4.411, 2.724, 22.736], [1.684, 9.723, 22.534], [9.334, 4.473, 24.544], [5.52, 0.972, 23.018], [0.716, 7.565, 20.694], [1.958, 5.83, 20.491], [1.642, 4.474, 24.498], [8.491, 7.837, 20.736], [9.659, 6.225, 22.734], [4.83, 5.055, 11.829], [3.219, 1.789, 18.901], [8.894, 10.568, 17.46], [5.243, 6.62, 13.815], [8.62, 2.515, 18.723], [10.084, 10.128, 16.021], [7.082, 8.449, 18.16], [2.956, 5.015, 17.073], [1.178, 9.451, 14.888], [0.868, 5.9, 18.697], [3.582, 2.219, 14.58], [10.037, 7.676, 19.245], [2.258, 3.416, 17.816], [5.447, 1.862, 14.312], [0.207, 8.029, 17.477], [6.788, 10.155, 17.608], [3.529, 10.48, 15.54], [2.368, 1.007, 13.586], [2.56, 8.991, 18.075], [7.167, 1.242, 14.891], [8.833, 6.217, 19.07], [9.356, 0.929, 15.015], [0.332, 7.373, 14.641], [9.754, 3.871, 15.429], [0.443, 7.333, 12.76], [3.278, 6.88, 19.36], [9.425, 8.525, 15.197]]}, "run_times": ["melt and quench of 2 cells with the learned potential PET-MAD, 64 runs (171 atoms): 4,089 to 6,558 s each on 4 vCPUs (AMD EPYC).", "r²SCAN relaxation, 128 runs (171 atoms): 105 to 1,025 s each on 16 vCPUs (AMD EPYC, Intel Xeon).", "HSE06 single point, 4 runs (171 atoms): 503 to 756 s each on 16 vCPUs (AMD EPYC)."]}